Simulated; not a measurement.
{"formula": "SrFe3(P2O7)2", "space_group": "P2_1/c", "property": "relaxed structure and formation energy", "method": {"name": "r²SCAN+U (U = 2.5 eV on Fe)", "program": "dft", "known_error": "On oxides and halides with a U in our tests, it missed measured formation enthalpies by 0.03 eV per atom and volumes by 1% on average. Its competing phases and elements may have used one too. Put on one zero, their energies agreed within 0.13 meV per atom in nine of ten, but about one magnetic run in fifty ended in another state."}, "notes": ["A learned potential took the relaxation's first steps, and DFT finished it. No distortion of lower symmetry was looked for, except any that an order of spins or orbitals brings, so the crystal may be unstable against one.", "The hull is built from a list of measured and predicted phases of these elements, in the same method. Most of those were relaxed by a learned potential and then loosely by DFT, which in a few left the potential's cell as it was.", "The energies of the metals with a U, and of O₂, F₂ and Cl₂, each have a shift that is fitted to measured formation enthalpies.", "A label such as Fe1 counts that element's sites, in the structure's order.", "The formation energy is relative to fcc Sr (ferromagnetic in r²SCAN, unlike the real metal; the moments lower that metal by about 8 meV per Sr atom), Fe's fitted energy, black P (measured enthalpies usually start from red P or else from white P, which lies higher) and O₂'s fitted energy.", "Our list of phases has no other structure of this formula, so none was compared.", "In our tests on oxides, the gap in r²SCAN with a U missed measured ones by 0.5 eV on average, and was about as often too wide as too narrow.", "r²SCAN+U can choose the wrong magnetic order, or give one to a crystal that really has none."], "caution": "Some of these results are doubtful; see the notes after them.", "values": {"formation_energy_eV_per_atom": -2.469, "energy_above_hull_meV_per_atom": 0, "band_gap_eV": 3.35, "gap_is_direct": false, "least_direct_gap_eV": 3.36, "density_g_per_cm3": 3.83, "volume_Å3_per_atom": 11.87, "magnetic_order": "antiferromagnetic", "kind_of_order_is_decided_in_this_method": true, "net_moment_μB_per_formula_unit": 0.0, "dimensions_of_bonding": 3, "is_polar": false, "nearest_neighbours_Å": {"P–O": 1.51, "Fe–O": 2.08, "Sr–O": 2.58}, "neighbours": {"Sr": "8 O at 2.58 to 2.74 Å [2 more O at 3.37 Å]", "Fe1 and Fe2": "6 O at 2.08 to 2.28 Å [FeO₆ octahedron, angles 78 to 103°]", "P1 and P2": "4 O at 1.51 to 1.61 Å", "O1, O2 and O5": "1 P at 1.51 to 1.52 Å, 1 Fe at 2.08 to 2.19 Å (P–O–Fe 120 to 128°) and 1 Sr at 2.58 to 2.74 Å", "O3": "2 P at 1.60 and 1.61 Å (136° apart)", "O4": "1 P at 1.54 Å, 2 Fe at 2.18 and 2.28 Å and 1 Sr at 2.64 Å", "O6 and O7": "1 P at 1.52 Å and 2 Fe at 2.10 to 2.14 Å"}, "shortest_distances_of_other_pairs_Å": {"Fe–Fe": 3.22, "Sr–Fe": 3.78}, "lowest_mixture_of_other_formulas": [{"formula": "Fe2P2O7", "space_group": "P2_1/c", "share_of_atoms": 0.5, "formation_energy_eV_per_atom": -2.231, "structure_is_from": "the Materials Project"}, {"formula": "SrFeP2O7", "space_group": "P2_1/c", "share_of_atoms": 0.5, "formation_energy_eV_per_atom": -2.691, "structure_is_from": "the Materials Project"}], "energy_above_that_mixture_meV_per_atom": -8}, "structure": {"cell": {"a": 7.569, "b": 7.756, "c": 9.605, "beta": 112.14}, "sites": [["Sr", "2a", 0, 0, 0], ["Fe", "2b", 0.5, 0, 0], ["Fe", "4e", 0.3104, 0.1236, 0.4715], ["P", "4e", 0.1026, 0.0544, 0.7033], ["P", "4e", 0.3875, 0.7048, 0.1932], ["O", "4e", 0.0971, 0.5108, 0.8049], ["O", "4e", 0.1171, 0.1789, 0.5876], ["O", "4e", 0.184, 0.6302, 0.1794], ["O", "4e", 0.2245, 0.1116, 0.865], ["O", "4e", 0.3416, 0.6246, 0.6099], ["O", "4e", 0.4713, 0.578, 0.1141], ["O", "4e", 0.5002, 0.7163, 0.3618]], "relaxed_in": "r²SCAN+U (U = 2.5 eV on Fe)", "before_relaxation": {"source": "a calculated one from the Materials Project", "space_group": "P2_1/c", "cell": {"a": 7.658, "b": 7.875, "c": 9.71, "beta": 112.25}, "sites": [["Sr", "2a", 0, 0, 0], ["Fe", "2b", 0.5, 0, 0], ["Fe", "4e", 0.3113, 0.1243, 0.4735], ["P", "4e", 0.1038, 0.0546, 0.7036], ["P", "4e", 0.3875, 0.7033, 0.1922], ["O", "4e", 0.0954, 0.5104, 0.8058], ["O", "4e", 0.1201, 0.18, 0.5898], ["O", "4e", 0.1847, 0.6279, 0.1776], ["O", "4e", 0.2247, 0.1098, 0.8661], ["O", "4e", 0.3405, 0.6268, 0.6102], ["O", "4e", 0.4721, 0.5785, 0.1131], ["O", "4e", 0.4994, 0.7136, 0.3608]]}}, "notes_on_the_results": {"notes": ["Through its 8 O, Sr shares edges with 4 Fe and 2 P, and corners with 2 Fe and 4 P. Through its 6 O, Fe1 shares edges with 2 Sr and 2 Fe, and corners with 6 P. Through its 6 O, Fe2 shares edges with 1 Sr and 2 Fe, and corners with 1 Sr and 6 P. Through its 4 O, P1 shares an edge with 1 Sr, and corners with 1 Sr, 4 Fe and 1 P (P–O–P 136°). Through its 4 O, P2 shares corners with 1 Sr, 5 Fe and 1 P (P–O–P 136°).", "The relaxed crystal is itself among the listed phases, one from the Materials Project, and the Materials Project or the COD lists a sample in its space group.", "Occupations of the d shells' natural orbitals, out of 1 for each spin, with U = 2.5 eV on Fe: Fe1, majority 1.00 × 3, 0.99 × 2 and minority 0.99, 0.11, 0.08, 0.03 × 2; Fe2, majority 1.00 × 3, 0.99 × 2 and minority 0.99, 0.10, 0.07, 0.03 × 2.", "The electrons with a U may settle in several states, and this is the lowest that a search found in this cell.", "The band gap is indirect, from the zone-boundary point k = (0.5, 0.5, −0.5) to Γ. The least direct gap lies at the zone-boundary point k = (0, 0.5, 0). Here k is in the reciprocal axes of the conventional cell."]}, "run_times": {"relaxation_and_ground_state": ["The learned potential PET-OMat, first guess at the structure, which DFT may not use (44 atoms): 12 s on 4 vCPUs (Intel Xeon).", "r²SCAN+U single point, 28 runs: from 9 s (44 atoms, 3×3×3 k-mesh, light settings) to 2.5 min (44 atoms, 80 k-points, spin-polarised) on 16 vCPUs (AMD EPYC), summing to 15 min.", "r²SCAN+U search for the lowest filling of the orbitals (44 atoms, 6 k-points, spin-polarised, light settings): 7.3 min on 4 vCPUs (Intel Xeon).", "r²SCAN+U search for the lowest filling of the orbitals (44 atoms, 6 k-points, spin-polarised, light settings): 24 s on 16 vCPUs (AMD EPYC).", "r²SCAN+U relaxation (44 atoms, 3×3×3 k-mesh, spin-polarised, 6 steps): 39 s on 16 vCPUs (AMD EPYC).", "r²SCAN+U single point with band energies, 2 runs (44 atoms, 80 k-points, spin-polarised): 86 s (bands at 77 k-points) and 2.5 min (bands at 116 k-points) on 16 vCPUs (AMD EPYC).", "Together these used 5.8 vCPU-hours."]}}